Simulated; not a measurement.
{"material": "amorphous Ba₀.₆Al₀.₄O₁.₂ on 4H-SiC", "family": "amorphous insulators on GaN and silicon carbide", "design": {"channel": "4H-SiC", "host": "Ba", "guest": "Al", "share": 0.4, "nitrogen": 0}, "what": "one periodic stack of amorphous Ba₀.₆Al₀.₄O₁.₂ and 4H-SiC(0001), with two interfaces", "formula": "Al18Ba27C120H24O66Si120", "method": "Quenched from the melt with the learned potential PET-MAD, and partly relaxed in r²SCAN with the channel's inner planes held. The barriers use this stack's line-up, HSE06 edges for the channel, and dielectric-dependent PBE0 edges for the vibrating glass. The channel is two mirrored halves, whose backs are capped with hydrogen and face each other across a gap.", "check_against_measurements": {"summary": "Barriers for holes were compared with 18 photoemission values from three groups, mostly of simple oxides on GaN. A change of insulator within one group's values was 0.63 eV off, against 1.03 eV for predicting no change, but among the metal oxides alone it was hardly better than predicting no change. Barriers for electrons failed the same check (1.6 eV off, no better than no change), and oxynitrides, the interface's own dipole and the other properties are unchecked.", "properties": {"barrier for holes": {"bar": "missed, with an error in a change of 0.63 eV, where 0.5 was allowed and predicting no change gives 1.03", "least_change_taken_as_resolved": "0.65 eV"}}, "failed": {"barrier for electrons": "an error in a change of 1.63 eV, against a bar of 0.50 and 1.60 for predicting no change"}}, "known_limit": "Against 12 measured cases on GaN and SiC, ten of this method's conduction edges were within about 0.8 eV, as often high as low. MgO's was about 3 eV too low, and that of an oxide of Al and Ti 1.5 eV too high. So a change in the barrier for electrons between insulators was no better than predicting none.", "caveats": ["By our own rule, a cell is partly crystallised if its cations' strongest Bragg peak is over half a perfect crystal's. Glassy ones have 0.15 to 0.4 of it, and some lie between.", "The hybrid's gaps of these glasses can miss those of real films by about 2 eV either way. Silica's is 9.9 eV against a measured 8.9 (Afanas'ev and Stesmans, 2000), and MgO's barriers on GaN are 2.3 eV for holes and 0.1 for electrons, against a measured 1.2 and 2.8 (Supardan and colleagues, 2019)."], "quench_ps": 13.8, "partly_crystallised": false, "strongest_bragg_peak_of_the_cations": 0.258, "barriers_ev": {"electrons": 1.273, "holes": 0.948}, "r2scan_gap_at_one_k_point_ev": 1.235, "largest_force_left_ev_angstrom": 0.14, "structure_from_learned_potential": {"lattice_angstrom": [[9.228, 5.328, 0.0], [-9.228, 5.328, 0.0], [0.0, 0.0, 50.987]], "sites_fractional": [["Si", 0.004, 0.5017, 0.5414], ["Si", 0.1679, 0.8367, 0.5385], ["Si", 0.0005, 0.9997, 0.5389], ["Si", 0.1729, 0.3399, 0.539], ["Si", 0.3387, 0.6726, 0.5379], ["Si", 0.3353, 0.1712, 0.5303], ["Si", 0.5064, 0.5113, 0.5379], ["Si", 0.6718, 0.8394, 0.5345], ["Si", 0.5051, 0.0065, 0.5355], ["Si", 0.6689, 0.3362, 0.5403], ["Si", 0.8381, 0.6703, 0.5366], ["Si", 0.8315, 0.1677, 0.539], ["C", 0.1694, 0.6702, 0.5268], ["C", 0.3346, 0.0029, 0.525], ["C", 0.1664, 0.1685, 0.5258], ["C", 0.3378, 0.5055, 0.5256], ["C", 0.5032, 0.8378, 0.5239], ["C", 0.5031, 0.3399, 0.5263], ["C", 0.6713, 0.6712, 0.524], ["C", 0.839, 0.0049, 0.5251], ["C", 0.669, 0.1731, 0.525], ["C", 0.8363, 0.5009, 0.5267], ["C", 0.0041, 0.8372, 0.5251], ["C", 0.0029, 0.3357, 0.5268], ["Si", 0.1661, 0.6664, 0.489], ["Si", 0.333, 0.9995, 0.4873], ["Si", 0.1653, 0.1667, 0.4878], ["Si", 0.3338, 0.5013, 0.4884], ["Si", 0.5004, 0.8337, 0.4875], ["Si", 0.5016, 0.3353, 0.4878], ["Si", 0.6673, 0.6673, 0.4875], ["Si", 0.8347, 0.0011, 0.4881], ["Si", 0.6681, 0.1687, 0.4883], ["Si", 0.8344, 0.4994, 0.4891], ["Si", 0.0003, 0.8336, 0.4882], ["Si", 0.0003, 0.3344, 0.4893], ["C", 0.1667, 0.5, 0.4758], ["C", 0.3333, 0.8333, 0.4758], ["C", 0.1667, 1.0, 0.4758], ["C", 0.3333, 0.3333, 0.4758], ["C", 0.5, 0.6667, 0.4758], ["C", 0.5, 0.1667, 0.4758], ["C", 0.6667, 0.5, 0.4758], ["C", 0.8333, 0.8333, 0.4758], ["C", 0.6667, 1.0, 0.4758], ["C", 0.8333, 0.3333, 0.4758], ["C", 0.0, 0.6667, 0.4758], ["C", 0.0, 0.1667, 0.4758], ["Si", 0.1667, 0.5, 0.4387], ["Si", 0.3333, 0.8333, 0.4387], ["Si", 0.1667, 1.0, 0.4387], ["Si", 0.3333, 0.3333, 0.4387], ["Si", 0.5, 0.6667, 0.4387], ["Si", 0.5, 0.1667, 0.4387], ["Si", 0.6667, 0.5, 0.4387], ["Si", 0.8333, 0.8333, 0.4387], ["Si", 0.6667, 1.0, 0.4387], ["Si", 0.8333, 0.3333, 0.4387], ["Si", 0.0, 0.6667, 0.4387], ["Si", 0.0, 0.1667, 0.4387], ["C", 0.1667, 0.6667, 0.4263], ["C", 0.3333, 0.0, 0.4263], ["C", 0.1667, 0.1667, 0.4263], ["C", 0.3333, 0.5, 0.4263], ["C", 0.5, 0.8333, 0.4263], ["C", 0.5, 0.3333, 0.4263], ["C", 0.6667, 0.6667, 0.4263], ["C", 0.8333, 0.0, 0.4263], ["C", 0.6667, 0.1667, 0.4263], ["C", 0.8333, 0.5, 0.4263], ["C", 0.0, 0.8333, 0.4263], ["C", 0.0, 0.3333, 0.4263], ["Si", 0.1667, 0.6667, 0.3893], ["Si", 0.3333, 0.0, 0.3893], ["Si", 0.1667, 0.1667, 0.3893], ["Si", 0.3333, 0.5, 0.3893], ["Si", 0.5, 0.8333, 0.3893], ["Si", 0.5, 0.3333, 0.3893], ["Si", 0.6667, 0.6667, 0.3893], ["Si", 0.8333, 0.0, 0.3893], ["Si", 0.6667, 0.1667, 0.3893], ["Si", 0.8333, 0.5, 0.3893], ["Si", 0.0, 0.8333, 0.3893], ["Si", 0.0, 0.3333, 0.3893], ["C", 1.0, 0.5, 0.3771], ["C", 0.1667, 0.8333, 0.3771], ["C", 0.0, 0.0, 0.3771], ["C", 0.1667, 0.3333, 0.3771], ["C", 0.3333, 0.6667, 0.3771], ["C", 0.3333, 0.1667, 0.3771], ["C", 0.5, 0.5, 0.3771], ["C", 0.6667, 0.8333, 0.3771], ["C", 0.5, 1.0, 0.3771], ["C", 0.6667, 0.3333, 0.3771], ["C", 0.8333, 0.6667, 0.3771], ["C", 0.8333, 0.1667, 0.3771], ["Si", 1.0, 0.5, 0.3399], ["Si", 0.1667, 0.8333, 0.3399], ["Si", 0.0, 0.0, 0.3399], ["Si", 0.1667, 0.3333, 0.3399], ["Si", 0.3333, 0.6667, 0.3399], ["Si", 0.3333, 0.1667, 0.3399], ["Si", 0.5, 0.5, 0.3399], ["Si", 0.6667, 0.8333, 0.3399], ["Si", 0.5, 1.0, 0.3399], ["Si", 0.6667, 0.3333, 0.3399], ["Si", 0.8333, 0.6667, 0.3399], ["Si", 0.8333, 0.1667, 0.3399], ["C", 0.1667, 0.6667, 0.3276], ["C", 0.3333, 0.0, 0.3276], ["C", 0.1667, 0.1667, 0.3276], ["C", 0.3333, 0.5, 0.3276], ["C", 0.5, 0.8333, 0.3276], ["C", 0.5, 0.3333, 0.3276], ["C", 0.6667, 0.6667, 0.3276], ["C", 0.8333, 0.0, 0.3276], ["C", 0.6667, 0.1667, 0.3276], ["C", 0.8333, 0.5, 0.3276], ["C", 0.0, 0.8333, 0.3276], ["C", 0.0, 0.3333, 0.3276], ["H", 0.1667, 0.6667, 0.3066], ["H", 0.3333, 0.0, 0.3066], ["H", 0.1667, 0.1667, 0.3066], ["H", 0.3333, 0.5, 0.3066], ["H", 0.5, 0.8333, 0.3066], ["H", 0.5, 0.3333, 0.3066], ["H", 0.6667, 0.6667, 0.3066], ["H", 0.8333, 0.0, 0.3066], ["H", 0.6667, 0.1667, 0.3066], ["H", 0.8333, 0.5, 0.3066], ["H", 0.0, 0.8333, 0.3066], ["H", 0.0, 0.3333, 0.3066], ["Si", 0.9988, 0.5026, 0.0007], ["Si", 0.1659, 0.8355, 0.0005], ["Si", 0.9978, 0.9988, 0.9978], ["Si", 0.166, 0.3375, 0.9981], ["Si", 0.3318, 0.669, 0.0005], ["Si", 0.3319, 0.1685, 0.004], ["Si", 0.4981, 0.5032, 0.9993], ["Si", 0.6652, 0.8338, 0.9998], ["Si", 0.5026, 0.0038, 1.0], ["Si", 0.667, 0.3348, 0.0009], ["Si", 0.8347, 0.6682, 0.9991], ["Si", 0.833, 0.1686, 0.9996], ["C", 0.1667, 0.6693, 0.0128], ["C", 0.3342, 0.0015, 0.0121], ["C", 0.164, 0.1681, 0.0117], ["C", 0.3326, 0.5018, 0.0122], ["C", 0.4995, 0.8362, 0.0124], ["C", 0.4995, 0.3369, 0.012], ["C", 0.6671, 0.6671, 0.0118], ["C", 0.8327, 0.001, 0.0115], ["C", 0.6667, 0.1682, 0.0131], ["C", 0.8317, 0.5017, 0.0128], ["C", 0.9995, 0.8348, 0.0122], ["C", 0.9996, 0.3349, 0.0119], ["Si", 0.1666, 0.6668, 0.0496], ["Si", 0.3334, 0.9997, 0.0498], ["Si", 0.1656, 0.1668, 0.0493], ["Si", 0.333, 0.5003, 0.0491], ["Si", 0.5003, 0.834, 0.0493], ["Si", 0.5001, 0.3346, 0.0497], ["Si", 0.667, 0.6668, 0.049], ["Si", 0.8332, 1.0, 0.0488], ["Si", 0.6672, 0.1667, 0.0496], ["Si", 0.8333, 0.5005, 0.0495], ["Si", 0.9993, 0.8334, 0.0491], ["Si", 0.0, 0.3336, 0.049], ["C", 0.1667, 0.5, 0.0616], ["C", 0.3333, 0.8333, 0.0616], ["C", 0.1667, 1.0, 0.0616], ["C", 0.3333, 0.3333, 0.0616], ["C", 0.5, 0.6667, 0.0616], ["C", 0.5, 0.1667, 0.0616], ["C", 0.6667, 0.5, 0.0616], ["C", 0.8333, 0.8333, 0.0616], ["C", 0.6667, 1.0, 0.0616], ["C", 0.8333, 0.3333, 0.0616], ["C", 0.0, 0.6667, 0.0616], ["C", 0.0, 0.1667, 0.0616], ["Si", 0.1667, 0.5, 0.0988], ["Si", 0.3333, 0.8333, 0.0988], ["Si", 0.1667, 1.0, 0.0988], ["Si", 0.3333, 0.3333, 0.0988], ["Si", 0.5, 0.6667, 0.0988], ["Si", 0.5, 0.1667, 0.0988], ["Si", 0.6667, 0.5, 0.0988], ["Si", 0.8333, 0.8333, 0.0988], ["Si", 0.6667, 1.0, 0.0988], ["Si", 0.8333, 0.3333, 0.0988], ["Si", 0.0, 0.6667, 0.0988], ["Si", 0.0, 0.1667, 0.0988], ["C", 0.1667, 0.6667, 0.1111], ["C", 0.3333, 0.0, 0.1111], ["C", 0.1667, 0.1667, 0.1111], ["C", 0.3333, 0.5, 0.1111], ["C", 0.5, 0.8333, 0.1111], ["C", 0.5, 0.3333, 0.1111], ["C", 0.6667, 0.6667, 0.1111], ["C", 0.8333, 0.0, 0.1111], ["C", 0.6667, 0.1667, 0.1111], ["C", 0.8333, 0.5, 0.1111], ["C", 0.0, 0.8333, 0.1111], ["C", 0.0, 0.3333, 0.1111], ["Si", 0.1667, 0.6667, 0.1482], ["Si", 0.3333, 0.0, 0.1482], ["Si", 0.1667, 0.1667, 0.1482], ["Si", 0.3333, 0.5, 0.1482], ["Si", 0.5, 0.8333, 0.1482], ["Si", 0.5, 0.3333, 0.1482], ["Si", 0.6667, 0.6667, 0.1482], ["Si", 0.8333, 0.0, 0.1482], ["Si", 0.6667, 0.1667, 0.1482], ["Si", 0.8333, 0.5, 0.1482], ["Si", 0.0, 0.8333, 0.1482], ["Si", 0.0, 0.3333, 0.1482], ["C", 1.0, 0.5, 0.1604], ["C", 0.1667, 0.8333, 0.1604], ["C", 0.0, 0.0, 0.1604], ["C", 0.1667, 0.3333, 0.1604], ["C", 0.3333, 0.6667, 0.1604], ["C", 0.3333, 0.1667, 0.1604], ["C", 0.5, 0.5, 0.1604], ["C", 0.6667, 0.8333, 0.1604], ["C", 0.5, 1.0, 0.1604], ["C", 0.6667, 0.3333, 0.1604], ["C", 0.8333, 0.6667, 0.1604], ["C", 0.8333, 0.1667, 0.1604], ["Si", 1.0, 0.5, 0.1975], ["Si", 0.1667, 0.8333, 0.1975], ["Si", 0.0, 0.0, 0.1975], ["Si", 0.1667, 0.3333, 0.1975], ["Si", 0.3333, 0.6667, 0.1975], ["Si", 0.3333, 0.1667, 0.1975], ["Si", 0.5, 0.5, 0.1975], ["Si", 0.6667, 0.8333, 0.1975], ["Si", 0.5, 1.0, 0.1975], ["Si", 0.6667, 0.3333, 0.1975], ["Si", 0.8333, 0.6667, 0.1975], ["Si", 0.8333, 0.1667, 0.1975], ["C", 0.1667, 0.6667, 0.2099], ["C", 0.3333, 0.0, 0.2099], ["C", 0.1667, 0.1667, 0.2099], ["C", 0.3333, 0.5, 0.2099], ["C", 0.5, 0.8333, 0.2099], ["C", 0.5, 0.3333, 0.2099], ["C", 0.6667, 0.6667, 0.2099], ["C", 0.8333, 0.0, 0.2099], ["C", 0.6667, 0.1667, 0.2099], ["C", 0.8333, 0.5, 0.2099], ["C", 0.0, 0.8333, 0.2099], ["C", 0.0, 0.3333, 0.2099], ["H", 0.1667, 0.6667, 0.2309], ["H", 0.3333, 0.0, 0.2309], ["H", 0.1667, 0.1667, 0.2309], ["H", 0.3333, 0.5, 0.2309], ["H", 0.5, 0.8333, 0.2309], ["H", 0.5, 0.3333, 0.2309], ["H", 0.6667, 0.6667, 0.2309], ["H", 0.8333, 0.0, 0.2309], ["H", 0.6667, 0.1667, 0.2309], ["H", 0.8333, 0.5, 0.2309], ["H", 0.0, 0.8333, 0.2309], ["H", 0.0, 0.3333, 0.2309], ["O", 0.3065, 0.7304, 0.789], ["O", 0.9922, 0.1392, 0.8447], ["Ba", 0.271, 0.254, 0.8659], ["O", 0.7229, 0.7206, 0.6151], ["Ba", 0.9427, 0.6401, 0.8734], ["O", 0.998, 0.9971, 0.9666], ["Al", 0.2406, 0.4853, 0.6589], ["Ba", 0.2789, 0.9526, 0.706], ["Ba", 0.814, 0.7374, 0.7982], ["O", 0.2294, 0.0939, 0.6089], ["Ba", 0.5943, 0.3477, 0.7561], ["Al", 0.3498, 0.3291, 0.7131], ["O", 0.5965, 0.4669, 0.7977], ["O", 0.6642, 0.835, 0.5677], ["O", 0.0341, 0.7695, 0.8302], ["Ba", 0.0523, 0.4244, 0.7184], ["Al", 0.9374, 0.1921, 0.8754], ["O", 0.8687, 0.4366, 0.6829], ["O", 0.4333, 0.4738, 0.8404], ["Ba", 0.7268, 0.9162, 0.6419], ["O", 0.4897, 0.7059, 0.9211], ["Al", 0.0115, 0.6775, 0.9538], ["O", 0.0557, 0.009, 0.6621], ["O", 0.6966, 0.8405, 0.8281], ["O", 0.534, 0.5393, 0.5695], ["O", 0.6986, 0.4761, 0.852], ["Al", 0.6658, 0.1764, 0.954], ["O", 0.2036, 0.3073, 0.6508], ["O", 0.0102, 0.5047, 0.5732], ["O", 0.1046, 0.3754, 0.8028], ["Al", 0.9985, 0.1949, 0.8094], ["Ba", 0.6405, 0.225, 0.8716], ["O", 0.0823, 0.4783, 0.6427], ["O", 0.8068, 0.1335, 0.8125], ["Ba", 0.2135, 0.9962, 0.8098], ["O", 0.5155, 0.8868, 0.6135], ["O", 0.4162, 0.9682, 0.7524], ["O", 0.159, 0.2185, 0.7063], ["O", 0.1927, 0.3409, 0.5701], ["Al", 0.5391, 0.5566, 0.6594], ["O", 0.1724, 0.8539, 0.5705], ["O", 0.064, 0.6695, 0.9223], ["O", 0.1649, 0.8306, 0.9683], ["O", 0.0324, 0.1722, 0.9022], ["O", 0.3647, 0.6946, 0.5698], ["Al", 0.5492, 0.4053, 0.8302], ["Al", 0.1817, 0.0016, 0.64], ["O", 0.7123, 0.8363, 0.7564], ["Al", 0.088, 0.18, 0.6737], ["O", 0.9352, 0.2056, 0.6734], ["Al", 0.6897, 0.697, 0.5827], ["Ba", 0.0198, 0.5551, 0.8028], ["Ba", 0.5975, 0.9406, 0.7835], ["O", 0.4176, 0.2692, 0.9052], ["O", 0.8101, 0.1494, 0.5699], ["Ba", 0.3436, 0.8406, 0.9293], ["Ba", 0.5325, 0.1358, 0.6094], ["O", 0.3427, 0.6738, 0.9684], ["Al", 0.1014, 0.9359, 0.5914], ["Al", 0.793, 0.0163, 0.8385], ["O", 0.1718, 0.6874, 0.7362], ["Ba", 0.2267, 0.7034, 0.6117], ["O", 0.4962, 0.5131, 0.9669], ["Al", 0.2667, 0.8079, 0.7626], ["Al", 0.0098, 0.6966, 0.7429], ["O", 0.4976, 0.9935, 0.5671], ["Ba", 0.3752, 0.3769, 0.6078], ["Ba", 0.8262, 0.5209, 0.6078], ["O", 0.935, 0.3537, 0.8773], ["O", 0.443, 0.2133, 0.8352], ["Ba", 0.9923, 0.2566, 0.6027], ["O", 0.2548, 0.552, 0.6903], ["O", 0.7544, 0.0404, 0.8711], ["O", 0.0062, 0.9949, 0.571], ["O", 0.9897, 0.7952, 0.7176], ["O", 0.6915, 0.2127, 0.9215], ["O", 0.6591, 0.3235, 0.9691], ["Ba", 0.5887, 0.6856, 0.8703], ["O", 0.0345, 0.0751, 0.7919], ["O", 0.653, 0.334, 0.5718], ["Ba", 0.6436, 0.4664, 0.9262], ["O", 0.7829, 0.7075, 0.9008], ["O", 0.8172, 0.1714, 0.9677], ["O", 0.5105, 0.0198, 0.9677], ["O", 0.338, 0.0255, 0.6553], ["Ba", 0.9723, 0.9984, 0.7433], ["Ba", 0.2248, 0.1792, 0.939], ["O", 0.4222, 0.2135, 0.717], ["O", 0.1654, 0.3387, 0.9668], ["Ba", 0.5793, 0.2754, 0.6751], ["O", 0.6468, 0.8155, 0.9681], ["O", 0.7798, 0.2694, 0.6343], ["O", 0.9998, 0.5212, 0.9692], ["O", 0.0668, 0.8313, 0.6217], ["O", 0.8333, 0.6838, 0.5685], ["O", 0.8733, 0.5364, 0.7562], ["O", 0.1044, 0.8245, 0.7692], ["Al", 0.49, 0.6662, 0.9536], ["O", 0.6698, 0.7208, 0.6746], ["Ba", 0.8967, 0.7023, 0.6724], ["Ba", 0.8143, 0.9207, 0.9255], ["Ba", 0.365, 0.5137, 0.7913], ["O", 0.4075, 0.5835, 0.6421], ["O", 0.5985, 0.4523, 0.6415], ["Ba", 0.0036, 0.3779, 0.9281], ["Ba", 0.5102, 0.6819, 0.7174], ["Al", 0.5205, 0.8561, 0.5809], ["Al", 0.9134, 0.3473, 0.6589], ["O", 0.8516, 0.6681, 0.967], ["O", 0.465, 0.4476, 0.6882], ["O", 0.3927, 0.4376, 0.7418]]}, "structure_after_r2scan": {"lattice_angstrom": [[9.228, 5.328, 0.0], [-9.228, 5.328, 0.0], [0.0, 0.0, 50.987]], "sites_fractional": [["Si", 0.0012, 0.4995, 0.5406], ["Si", 0.1669, 0.8319, 0.5377], ["Si", 0.9983, 0.9936, 0.5386], ["Si", 0.1678, 0.3346, 0.5397], ["Si", 0.3344, 0.6665, 0.5371], ["Si", 0.3333, 0.1671, 0.5305], ["Si", 0.5034, 0.5062, 0.5378], ["Si", 0.6693, 0.835, 0.5351], ["Si", 0.5045, 0.0017, 0.5358], ["Si", 0.6635, 0.3291, 0.54], ["Si", 0.8353, 0.6657, 0.537], ["Si", 0.8322, 0.1669, 0.539], ["C", 0.1674, 0.6665, 0.5258], ["C", 0.3346, 1.0, 0.5249], ["C", 0.1642, 0.1645, 0.526], ["C", 0.3342, 0.4995, 0.5257], ["C", 0.5014, 0.8333, 0.5239], ["C", 0.5004, 0.336, 0.5258], ["C", 0.6693, 0.6679, 0.5243], ["C", 0.8366, 0.0011, 0.5254], ["C", 0.6675, 0.1686, 0.525], ["C", 0.8322, 0.4968, 0.5266], ["C", 0.0016, 0.8318, 0.5249], ["C", 0.0016, 0.3338, 0.5265], ["Si", 0.1658, 0.6657, 0.4887], ["Si", 0.3333, 0.9994, 0.4873], ["Si", 0.1652, 0.1662, 0.4879], ["Si", 0.333, 0.5, 0.4886], ["Si", 0.5005, 0.8332, 0.4876], ["Si", 0.5008, 0.3346, 0.4878], ["Si", 0.667, 0.6669, 0.4878], ["Si", 0.8342, 0.0003, 0.4884], ["Si", 0.6679, 0.1679, 0.4884], ["Si", 0.8335, 0.4986, 0.4892], ["Si", 0.9997, 0.8324, 0.4882], ["Si", 0.0003, 0.3341, 0.4893], ["C", 0.1667, 0.5, 0.4758], ["C", 0.3333, 0.8333, 0.4758], ["C", 0.1667, 1.0, 0.4758], ["C", 0.3333, 0.3333, 0.4758], ["C", 0.5, 0.6667, 0.4758], ["C", 0.5, 0.1667, 0.4758], ["C", 0.6667, 0.5, 0.4758], ["C", 0.8333, 0.8333, 0.4758], ["C", 0.6667, 1.0, 0.4758], ["C", 0.8333, 0.3333, 0.4758], ["C", 0.0, 0.6667, 0.4758], ["C", 0.0, 0.1667, 0.4758], ["Si", 0.1667, 0.5, 0.4387], ["Si", 0.3333, 0.8333, 0.4387], ["Si", 0.1667, 1.0, 0.4387], ["Si", 0.3333, 0.3333, 0.4387], ["Si", 0.5, 0.6667, 0.4387], ["Si", 0.5, 0.1667, 0.4387], ["Si", 0.6667, 0.5, 0.4387], ["Si", 0.8333, 0.8333, 0.4387], ["Si", 0.6667, 1.0, 0.4387], ["Si", 0.8333, 0.3333, 0.4387], ["Si", 0.0, 0.6667, 0.4387], ["Si", 0.0, 0.1667, 0.4387], ["C", 0.1667, 0.6667, 0.4263], ["C", 0.3333, 0.0, 0.4263], ["C", 0.1667, 0.1667, 0.4263], ["C", 0.3333, 0.5, 0.4263], ["C", 0.5, 0.8333, 0.4263], ["C", 0.5, 0.3333, 0.4263], ["C", 0.6667, 0.6667, 0.4263], ["C", 0.8333, 0.0, 0.4263], ["C", 0.6667, 0.1667, 0.4263], ["C", 0.8333, 0.5, 0.4263], ["C", 0.0, 0.8333, 0.4263], ["C", 0.0, 0.3333, 0.4263], ["Si", 0.1667, 0.6667, 0.3893], ["Si", 0.3333, 0.0, 0.3893], ["Si", 0.1667, 0.1667, 0.3893], ["Si", 0.3333, 0.5, 0.3893], ["Si", 0.5, 0.8333, 0.3893], ["Si", 0.5, 0.3333, 0.3893], ["Si", 0.6667, 0.6667, 0.3893], ["Si", 0.8333, 0.0, 0.3893], ["Si", 0.6667, 0.1667, 0.3893], ["Si", 0.8333, 0.5, 0.3893], ["Si", 0.0, 0.8333, 0.3893], ["Si", 0.0, 0.3333, 0.3893], ["C", 1.0, 0.5, 0.3771], ["C", 0.1667, 0.8333, 0.3771], ["C", 0.0, 0.0, 0.3771], ["C", 0.1667, 0.3333, 0.3771], ["C", 0.3333, 0.6667, 0.3771], ["C", 0.3333, 0.1667, 0.3771], ["C", 0.5, 0.5, 0.3771], ["C", 0.6667, 0.8333, 0.3771], ["C", 0.5, 1.0, 0.3771], ["C", 0.6667, 0.3333, 0.3771], ["C", 0.8333, 0.6667, 0.3771], ["C", 0.8333, 0.1667, 0.3771], ["Si", 1.0, 0.5, 0.3399], ["Si", 0.1667, 0.8333, 0.3399], ["Si", 0.0, 0.0, 0.3399], ["Si", 0.1667, 0.3333, 0.3399], ["Si", 0.3333, 0.6667, 0.3399], ["Si", 0.3333, 0.1667, 0.3399], ["Si", 0.5, 0.5, 0.3399], ["Si", 0.6667, 0.8333, 0.3399], ["Si", 0.5, 1.0, 0.3399], ["Si", 0.6667, 0.3333, 0.3399], ["Si", 0.8333, 0.6667, 0.3399], ["Si", 0.8333, 0.1667, 0.3399], ["C", 0.1667, 0.6667, 0.3276], ["C", 0.3333, 0.0, 0.3276], ["C", 0.1667, 0.1667, 0.3276], ["C", 0.3333, 0.5, 0.3276], ["C", 0.5, 0.8333, 0.3276], ["C", 0.5, 0.3333, 0.3276], ["C", 0.6667, 0.6667, 0.3276], ["C", 0.8333, 0.0, 0.3276], ["C", 0.6667, 0.1667, 0.3276], ["C", 0.8333, 0.5, 0.3276], ["C", 0.0, 0.8333, 0.3276], ["C", 0.0, 0.3333, 0.3276], ["H", 0.1667, 0.6667, 0.3066], ["H", 0.3333, 0.0, 0.3066], ["H", 0.1667, 0.1667, 0.3066], ["H", 0.3333, 0.5, 0.3066], ["H", 0.5, 0.8333, 0.3066], ["H", 0.5, 0.3333, 0.3066], ["H", 0.6667, 0.6667, 0.3066], ["H", 0.8333, 0.0, 0.3066], ["H", 0.6667, 0.1667, 0.3066], ["H", 0.8333, 0.5, 0.3066], ["H", 0.0, 0.8333, 0.3066], ["H", 0.0, 0.3333, 0.3066], ["Si", 0.9976, 0.4996, 0.0004], ["Si", 0.163, 0.8314, 1.0], ["Si", 0.9944, 0.9943, 0.9975], ["Si", 0.1652, 0.3368, 0.9979], ["Si", 0.3307, 0.6667, 0.0003], ["Si", 0.3311, 0.1663, 0.0073], ["Si", 0.4971, 0.5014, 0.9995], ["Si", 0.6636, 0.831, 0.9993], ["Si", 0.502, 0.0009, 0.9998], ["Si", 0.6665, 0.3319, 0.0011], ["Si", 0.8336, 0.6653, 0.9987], ["Si", 0.8323, 0.1663, 0.9995], ["C", 0.1656, 0.6669, 0.0126], ["C", 0.3325, 0.9985, 0.0118], ["C", 0.1629, 0.1658, 0.0111], ["C", 0.3316, 0.4998, 0.0123], ["C", 0.4985, 0.834, 0.0123], ["C", 0.4991, 0.335, 0.0122], ["C", 0.6666, 0.6652, 0.0116], ["C", 0.8313, 0.9985, 0.0113], ["C", 0.6657, 0.1656, 0.0131], ["C", 0.8308, 0.4992, 0.0127], ["C", 0.9982, 0.8324, 0.0121], ["C", 0.9988, 0.3329, 0.0118], ["Si", 0.1661, 0.6662, 0.0493], ["Si", 0.333, 0.9988, 0.05], ["Si", 0.1652, 0.1664, 0.0495], ["Si", 0.3327, 0.5003, 0.049], ["Si", 0.5004, 0.8338, 0.0492], ["Si", 0.5004, 0.3347, 0.0501], ["Si", 0.667, 0.6668, 0.0488], ["Si", 0.8326, 0.9991, 0.0486], ["Si", 0.6673, 0.1661, 0.0495], ["Si", 0.8332, 0.5, 0.0493], ["Si", 0.9987, 0.8325, 0.0489], ["Si", 1.0, 0.3336, 0.0489], ["C", 0.1667, 0.5, 0.0616], ["C", 0.3333, 0.8333, 0.0616], ["C", 0.1667, 1.0, 0.0616], ["C", 0.3333, 0.3333, 0.0616], ["C", 0.5, 0.6667, 0.0616], ["C", 0.5, 0.1667, 0.0616], ["C", 0.6667, 0.5, 0.0616], ["C", 0.8333, 0.8333, 0.0616], ["C", 0.6667, 1.0, 0.0616], ["C", 0.8333, 0.3333, 0.0616], ["C", 0.0, 0.6667, 0.0616], ["C", 0.0, 0.1667, 0.0616], ["Si", 0.1667, 0.5, 0.0988], ["Si", 0.3333, 0.8333, 0.0988], ["Si", 0.1667, 1.0, 0.0988], ["Si", 0.3333, 0.3333, 0.0988], ["Si", 0.5, 0.6667, 0.0988], ["Si", 0.5, 0.1667, 0.0988], ["Si", 0.6667, 0.5, 0.0988], ["Si", 0.8333, 0.8333, 0.0988], ["Si", 0.6667, 1.0, 0.0988], ["Si", 0.8333, 0.3333, 0.0988], ["Si", 0.0, 0.6667, 0.0988], ["Si", 0.0, 0.1667, 0.0988], ["C", 0.1667, 0.6667, 0.1111], ["C", 0.3333, 0.0, 0.1111], ["C", 0.1667, 0.1667, 0.1111], ["C", 0.3333, 0.5, 0.1111], ["C", 0.5, 0.8333, 0.1111], ["C", 0.5, 0.3333, 0.1111], ["C", 0.6667, 0.6667, 0.1111], ["C", 0.8333, 0.0, 0.1111], ["C", 0.6667, 0.1667, 0.1111], ["C", 0.8333, 0.5, 0.1111], ["C", 0.0, 0.8333, 0.1111], ["C", 0.0, 0.3333, 0.1111], ["Si", 0.1667, 0.6667, 0.1482], ["Si", 0.3333, 0.0, 0.1482], ["Si", 0.1667, 0.1667, 0.1482], ["Si", 0.3333, 0.5, 0.1482], ["Si", 0.5, 0.8333, 0.1482], ["Si", 0.5, 0.3333, 0.1482], ["Si", 0.6667, 0.6667, 0.1482], ["Si", 0.8333, 0.0, 0.1482], ["Si", 0.6667, 0.1667, 0.1482], ["Si", 0.8333, 0.5, 0.1482], ["Si", 0.0, 0.8333, 0.1482], ["Si", 0.0, 0.3333, 0.1482], ["C", 1.0, 0.5, 0.1604], ["C", 0.1667, 0.8333, 0.1604], ["C", 0.0, 0.0, 0.1604], ["C", 0.1667, 0.3333, 0.1604], ["C", 0.3333, 0.6667, 0.1604], ["C", 0.3333, 0.1667, 0.1604], ["C", 0.5, 0.5, 0.1604], ["C", 0.6667, 0.8333, 0.1604], ["C", 0.5, 1.0, 0.1604], ["C", 0.6667, 0.3333, 0.1604], ["C", 0.8333, 0.6667, 0.1604], ["C", 0.8333, 0.1667, 0.1604], ["Si", 1.0, 0.5, 0.1975], ["Si", 0.1667, 0.8333, 0.1975], ["Si", 0.0, 0.0, 0.1975], ["Si", 0.1667, 0.3333, 0.1975], ["Si", 0.3333, 0.6667, 0.1975], ["Si", 0.3333, 0.1667, 0.1975], ["Si", 0.5, 0.5, 0.1975], ["Si", 0.6667, 0.8333, 0.1975], ["Si", 0.5, 1.0, 0.1975], ["Si", 0.6667, 0.3333, 0.1975], ["Si", 0.8333, 0.6667, 0.1975], ["Si", 0.8333, 0.1667, 0.1975], ["C", 0.1667, 0.6667, 0.2099], ["C", 0.3333, 0.0, 0.2099], ["C", 0.1667, 0.1667, 0.2099], ["C", 0.3333, 0.5, 0.2099], ["C", 0.5, 0.8333, 0.2099], ["C", 0.5, 0.3333, 0.2099], ["C", 0.6667, 0.6667, 0.2099], ["C", 0.8333, 0.0, 0.2099], ["C", 0.6667, 0.1667, 0.2099], ["C", 0.8333, 0.5, 0.2099], ["C", 0.0, 0.8333, 0.2099], ["C", 0.0, 0.3333, 0.2099], ["H", 0.1667, 0.6667, 0.2309], ["H", 0.3333, 0.0, 0.2309], ["H", 0.1667, 0.1667, 0.2309], ["H", 0.3333, 0.5, 0.2309], ["H", 0.5, 0.8333, 0.2309], ["H", 0.5, 0.3333, 0.2309], ["H", 0.6667, 0.6667, 0.2309], ["H", 0.8333, 0.0, 0.2309], ["H", 0.6667, 0.1667, 0.2309], ["H", 0.8333, 0.5, 0.2309], ["H", 0.0, 0.8333, 0.2309], ["H", 0.0, 0.3333, 0.2309], ["O", 0.2541, 0.6439, 0.7861], ["O", 0.9654, 0.0973, 0.8454], ["Ba", 0.2404, 0.1752, 0.8649], ["O", 0.711, 0.7058, 0.616], ["Ba", 0.9249, 0.601, 0.8734], ["O", 0.9942, 0.9917, 0.9663], ["Al", 0.2073, 0.4247, 0.659], ["Ba", 0.2168, 0.9073, 0.7049], ["Ba", 0.7887, 0.6884, 0.8043], ["O", 0.2036, 0.0611, 0.6098], ["Ba", 0.5586, 0.2688, 0.7585], ["Al", 0.3229, 0.2642, 0.7141], ["O", 0.5715, 0.4154, 0.7974], ["O", 0.6578, 0.8249, 0.5684], ["O", 0.016, 0.723, 0.8309], ["Ba", 0.0091, 0.3666, 0.7191], ["Al", 0.9262, 0.1684, 0.8755], ["O", 0.8444, 0.386, 0.6811], ["O", 0.3897, 0.4002, 0.8396], ["Ba", 0.6774, 0.8688, 0.6463], ["O", 0.4809, 0.6869, 0.9209], ["Al", 0.009, 0.671, 0.9533], ["O", 0.0276, 0.9512, 0.6623], ["O", 0.663, 0.7887, 0.8344], ["O", 0.5286, 0.5289, 0.5697], ["O", 0.6723, 0.4414, 0.8511], ["Al", 0.6645, 0.1716, 0.9544], ["O", 0.178, 0.249, 0.6512], ["O", 0.0061, 0.5082, 0.5721], ["O", 0.0548, 0.2976, 0.7971], ["Al", 0.9535, 0.1254, 0.809], ["Ba", 0.6253, 0.1953, 0.8724], ["O", 0.0549, 0.4159, 0.6409], ["O", 0.7646, 0.0694, 0.8147], ["Ba", 0.1913, 0.9448, 0.8063], ["O", 0.4898, 0.8543, 0.6137], ["O", 0.3532, 0.9263, 0.765], ["O", 0.1347, 0.1429, 0.7067], ["O", 0.1783, 0.3279, 0.5711], ["Al", 0.5059, 0.502, 0.6617], ["O", 0.1732, 0.8453, 0.5695], ["O", 0.0628, 0.6621, 0.9219], ["O", 0.1619, 0.8261, 0.9678], ["O", 0.0276, 0.1548, 0.9019], ["O", 0.355, 0.6816, 0.5689], ["Al", 0.521, 0.3511, 0.8296], ["Al", 0.157, 0.9562, 0.6395], ["O", 0.6502, 0.7849, 0.757], ["Al", 0.0625, 0.1231, 0.6745], ["O", 0.912, 0.1532, 0.6744], ["Al", 0.6837, 0.6852, 0.5835], ["Ba", 0.9781, 0.4833, 0.8021], ["Ba", 0.5398, 0.868, 0.7891], ["O", 0.4029, 0.2354, 0.9043], ["O", 0.8179, 0.1555, 0.5699], ["Ba", 0.341, 0.8304, 0.9288], ["Ba", 0.5108, 0.1051, 0.6108], ["O", 0.341, 0.6695, 0.9683], ["Al", 0.0855, 0.9048, 0.5907], ["Al", 0.7622, 0.9686, 0.8427], ["O", 0.1433, 0.6558, 0.7333], ["Ba", 0.2048, 0.6545, 0.611], ["O", 0.4936, 0.5059, 0.9671], ["Al", 0.2165, 0.7451, 0.7637], ["Al", 0.9637, 0.6275, 0.7422], ["O", 0.4988, 0.9838, 0.5673], ["Ba", 0.3665, 0.3513, 0.607], ["Ba", 0.813, 0.4837, 0.6062], ["O", 0.9247, 0.3305, 0.876], ["O", 0.43, 0.1591, 0.8346], ["Ba", 0.9767, 0.1781, 0.6047], ["O", 0.2148, 0.4836, 0.6907], ["O", 0.741, 0.0161, 0.8748], ["O", 0.0009, 0.9807, 0.5706], ["O", 0.9287, 0.7283, 0.7195], ["O", 0.6936, 0.2153, 0.9222], ["O", 0.6537, 0.3165, 0.9694], ["Ba", 0.5471, 0.6099, 0.8716], ["O", 0.9781, 0.9917, 0.7937], ["O", 0.6368, 0.3176, 0.5713], ["Ba", 0.6285, 0.442, 0.9269], ["O", 0.7658, 0.6736, 0.9007], ["O", 0.8165, 0.1689, 0.9677], ["O", 0.5079, 0.0152, 0.9674], ["O", 0.3113, 0.9782, 0.6554], ["Ba", 0.9069, 0.9273, 0.7443], ["Ba", 0.2118, 0.1694, 0.9386], ["O", 0.4046, 0.155, 0.7173], ["O", 0.1646, 0.3359, 0.9666], ["Ba", 0.5588, 0.2277, 0.6758], ["O", 0.6426, 0.8095, 0.9676], ["O", 0.751, 0.204, 0.6345], ["O", 0.9976, 0.5156, 0.9688], ["O", 0.0506, 0.7917, 0.6195], ["O", 0.8294, 0.6763, 0.569], ["O", 0.8471, 0.4486, 0.7516], ["O", 0.0402, 0.7326, 0.7716], ["Al", 0.4857, 0.6573, 0.9537], ["O", 0.6302, 0.6668, 0.677], ["Ba", 0.856, 0.6486, 0.672], ["Ba", 0.8028, 0.8935, 0.9235], ["Ba", 0.3243, 0.4402, 0.79], ["O", 0.3777, 0.5302, 0.6432], ["O", 0.5798, 0.4147, 0.6423], ["Ba", 0.9957, 0.3644, 0.9278], ["Ba", 0.4623, 0.6144, 0.7191], ["Al", 0.5074, 0.8382, 0.581], ["Al", 0.8884, 0.2917, 0.6582], ["O", 0.8498, 0.6631, 0.9666], ["O", 0.4328, 0.3863, 0.6892], ["O", 0.3579, 0.3665, 0.743]]}, "definitions": "The barrier for holes is the channel's valence edge less the insulator's, and that for electrons is the insulator's conduction edge less the channel's. By our own rule, the glass's valence edge passes over one filled level for every 20 anions, which in oxides usually puts it 0.2 to 0.7 eV under the highest, and with nitrogen can put it further. Its conduction edge passes over up to as many empty levels that are spread over fewer than ten atoms.", "run_times": ["r²SCAN and HSE06 on the channel's crystal (8 atoms): 8 s on 16 vCPUs (Intel Xeon).", "melt, quench and vibrations of the glass with PET-MAD, 6 runs (99 atoms): 1,309 to 2,111 s each on 4 vCPUs (AMD EPYC).", "r²SCAN relaxation of the glass in the DFT code, 6 runs (99 atoms): 98 to 584 s each on 16 vCPUs (AMD EPYC).", "levels of the glass in the DFT code, once with HSE06 and twice with dielectric-dependent PBE0, 6 runs (99 atoms): 202 to 371 s each on 16 vCPUs (AMD EPYC).", "melt and quench of the insulator on the channel with PET-MAD, 10 runs (279 atoms): 486 to 1,387 s each on 16 vCPUs (AMD EPYC, Intel Xeon).", "r²SCAN relaxation of the stack in the DFT code, 10 runs (375 atoms): 350 to 1,085 s each on 16 vCPUs (Intel Xeon)."]}